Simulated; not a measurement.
{"formula": "TlFeCl5", "space_group": "P-1", "property": "orbital make-up of the electronic states", "method": {"name": "r²SCAN+U+rVV10 (U = 2.5 eV on Fe), with Löwdin's projections of the states", "program": "our DFT code", "known_error": "In our tests on eleven compounds of Cr to Ni, VASP's U, which acts on other orbitals than our DFT code's, gave the d states 1 to 9 points more of the valence edge, in one made the lowest empty state another band's, and moved the d states' centre up by up to 0.4 eV and the anion's p down by up to 0.6 in the five where those were compared, while another choice of orbitals often changes a share by 10 to 60% of itself."}, "notes": ["Our DFT code projects the states on free atoms' orbitals, made orthogonal by Löwdin's method, and our own script averages over energy, so counts and shares are approximate.", "A shell's centre is the mean energy of the middle 80% of its filled states, over all its element's atoms, and its marks are the means around their 10% and 90% points. Its count includes its share of the bonds, so a formally empty shell has one too.", "Energies are from the valence-band top, and states are counted down to −12 eV, or −17 for Tl 6s, Tl 6p and Cl 3p. A shell may have gaps between its marks, so its centre is a mean and needn't be a level. Weight in a distant band can pull a mark far out, and the centre too.", "The U lowers the filled states of the shell that it acts on and raises the empty ones, so these figures depend on its size.", "The shares of the highest filled and the lowest empty state are means over any states that are degenerate with them. Those within 0.3 eV can differ, since a flatter band nearby can outweigh that state.", "The rest of the states lies in shells that aren't named, such as most elements' outer s, or in no orbital, as between the atoms. Most metals' empty p shells aren't projected on, so their neighbours' counts and shares take in part of that weight.", "These states are calculated without spin–orbit coupling, which would split Tl 6p.", "The remaining notes are on the crystal's structure and ground state.", "In our tests on five chlorides and bromides, the gap in r²SCAN with a U was up to 1.5 eV too narrow.", "r²SCAN+U+rVV10 can choose the wrong magnetic order, or give one to a crystal that really has none."], "caution": "The crystal's structure or ground state is in some doubt; see the notes after the results.", "values": {"filled_shells": {"Tl 6s": {"electrons_per_atom": 1.5, "centre_eV": -3.69, "lower_mark_eV": -7.8, "upper_mark_eV": -0.4}, "Tl 6p": {"electrons_per_atom": 1.0, "centre_eV": null, "lower_mark_eV": null, "upper_mark_eV": -1.4}, "Fe 3d": {"electrons_per_atom": 5.8, "centre_eV": -5.36, "lower_mark_eV": -6.1, "upper_mark_eV": -1.5}, "Cl 3p": {"electrons_per_atom": 5.5, "centre_eV": -1.57, "lower_mark_eV": -3.5, "upper_mark_eV": -0.5}}, "shares_within_0.3_eV_of_the_valence_band_top_percent": {"Cl 3p": 81, "Tl 6s": 13, "Fe 3d": 5, "the rest": 1}, "shares_within_0.3_eV_of_the_conduction_band_bottom_percent": {"Fe 3d": 40, "Cl 3p": 29, "Tl 6s": 21, "Tl 6p": 4, "the rest": 6}, "shares_of_the_highest_filled_state_percent": {"Cl 3p": 74, "Tl 6s": 20, "Fe 3d": 5, "the rest": 1}, "shares_of_the_lowest_empty_state_percent": {"Fe 3d": 40, "Cl 3p": 27, "Tl 6s": 22, "Tl 6p": 5, "the rest": 6}}, "structure": {"cell": {"a": 6.854, "b": 7.319, "c": 9.01, "alpha": 97.57, "beta": 104.03, "gamma": 106.06}, "sites": [["Tl", "1a", 0, 0, 0], ["Tl", "1g", 0, 0.5, 0.5], ["Fe", "2i", 0.5026, 0.1812, 0.7704], ["Cl", "2i", 0.0925, 0.2049, 0.2492], ["Cl", "2i", 0.1397, 0.7233, 0.1546], ["Cl", "2i", 0.382, 0.8856, 0.6303], ["Cl", "2i", 0.4063, 0.2111, 0.9908], ["Cl", "2i", 0.4074, 0.3898, 0.6419]], "relaxed_in": "r²SCAN+U+rVV10 (U = 2.5 eV on Fe)", "starting_structure": "a calculated one from the Alexandria database"}, "ground_state": {"method": "r²SCAN+U+rVV10", "program": "our DFT code", "energy_above_hull_meV_per_atom": 59, "magnetic_order": "antiferromagnetic"}, "notes_on_the_results": {"notes": ["Part of Tl 6p lies far down, among the s bands, which pull its lower mark down to −14.3 eV, and can pull its centre too, which comes out at −6.42 eV, so neither is given as a value.", "The remaining notes are on the crystal's structure and ground state.", "The crystal's relaxation moved far from the starting structure."]}, "run_times": {"this_property": ["Our DFT code, r²SCAN+U+rVV10 single point with density of states (28 atoms, 36 k-points, 252-point k-mesh for the density of states, spin-polarised): 12 min on 16 vCPUs (Intel Xeon)."]}}